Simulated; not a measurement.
{"formula": "RhSiTe3", "space_group": "R-3", "property": "large polarons", "method": {"name": "r²SCAN+rVV10, by Fröhlich's model and Feynman's solution of it, from the band masses, the Born charges and the vibrations at Γ, with the response to a field in r²SCAN", "program": "dft", "known_error": "In our tests on six simple semiconductors and halides, the electrons' coupling lay within 20% of the value that follows from measurements in five (listed by Devreese, arXiv:cond-mat/0004497) and was half of it in CuCl (whose measured phonon we took from memory), and holes, edges of d or f bands and compounds of Pb, Bi or Po weren't tested."}, "notes": ["Spin–orbit coupling is left out. Where an edge is made of the levels of Te, other than s levels, it can change that carrier's mass severalfold, and the other values change with the mass.", "Masses are in electron masses, at the polar phonons' energy from each band edge, and α is the Fröhlich coupling. The model leaves out short-range forces, which can trap a carrier whatever its α.", "Here k is in the reciprocal vectors of the cell that is given.", "The remaining notes are on the crystal's structure and ground state.", "Without spin–orbit coupling, a narrow gap in r²SCAN+rVV10 of a compound of Sb, Te, Hg or Tl can be too wide as well as too narrow.", "With spin–orbit coupling a gap in r²SCAN+rVV10 is usually too narrow, so it needn't be nearer the real one than the gap without."], "caution": "Some of these results are doubtful; see the notes after them.", "values": {"electron_frohlich_coupling": 0.037, "electron_polaron_binding_meV": 0.63, "electron_polaron_mass_m_e": 0.3, "hole_frohlich_coupling": 0.093, "hole_polaron_binding_meV": 1.6, "hole_polaron_mass_m_e": 1.5, "mean_longitudinal_polar_phonon_meV": 17}, "structure": {"cell": {"a": 6.754, "c": 20.093}, "sites": [["Rh", "6c", 0, 0, 0.1654], ["Si", "6c", 0, 0, 0.4435], ["Te", "18f", 0.0039, 0.3718, 0.4196]], "relaxed_in": "r²SCAN+rVV10", "starting_structure": "a calculated one from the Alexandria database"}, "ground_state": {"method": "r²SCAN+rVV10", "program": "dft", "energy_above_hull_meV_per_atom": 31, "magnetic_order": "none"}, "notes_on_the_results": {"notes": ["ε∞ is 15.42 and ε₀ is 16.0, and 1/ε∞ − 1/ε₀, as a mean over directions, is 0.00232. The longitudinal polar modes that screen most lie between 13 and 45 meV. One mean stands for them only roughly.", "Electrons, at a point near k = (0.18, 0.23, 1.19): the conductivity mass is 0.30, and α uses ⟨√m⟩² = 0.32. Summed over the polar modes, α is 0.04, and with a mean phonon of 17 meV the length √(ħ/2mω) is 26.5 Å. The polaron is bound by 0.63 meV, and its mass is 0.30. With the band's anisotropy, the coupling is taken to add to the polaron's mass as α = 0.04 would in a round band. By direction and band, the masses run from about 0.19 to 0.70 or more, so one mass stands for them only roughly.", "Holes, at a point near k = (0.12, 0, 0): the conductivity mass is 1.4, and α uses ⟨√m⟩² = 1.8. Summed over the polar modes, α is 0.09, and with a mean phonon of 17 meV the length √(ħ/2mω) is 11.2 Å. The polaron is bound by 1.6 meV, and its mass is 1.5. With the band's anisotropy, the coupling is taken to add to the polaron's mass as α = 0.11 would in a round band. By direction and band, the masses run from about 0.69 to 5.8 or more, so one mass stands for them only roughly.", "With so narrow a calculated gap, ε∞ and a light band's mass can be far off, and the polarons' values with them."]}, "run_times": {"this_property": ["r²SCAN+rVV10 finite-difference Γ-point phonons with their ground state (10 atoms, 98 k-points): 71 s on 16 vCPUs (Intel Xeon).", "r²SCAN DFPT permittivity and Born charges with their ground state (10 atoms, 98 k-points, further k-points of its own for the field's response): 52 s on 16 vCPUs (Intel Xeon).", "r²SCAN+rVV10 single point with band energies, 2 runs (10 atoms, 98 k-points, bands at 393 k-points): 35 to 39 s each on 16 vCPUs (Intel Xeon).", "r²SCAN+rVV10 single point with band energies, 2 runs (10 atoms, 98 k-points, bands at 1 k-point): 11 to 12 s each on 4 vCPUs (Intel Xeon).", "Together these used 54 vCPU-minutes."]}}